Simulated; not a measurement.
{"formula": "ScPd2Zn", "space_group": "I4/mmm", "property": "orbital make-up of the electronic states", "method": {"name": "r²SCAN, with Löwdin's projections of the states", "program": "our DFT code", "known_error": "In our tests on 61 crystals, our DFT code and VASP agreed within 0.05 eV on a centre and 1 point on a share nine times in ten, but another choice of orbitals often changes a share by 10 to 60% of itself, and typically moves a centre by 0.1 eV, or by 0.3 for an early metal's d and 0.7 for a metal's p."}, "notes": ["Our DFT code projects the states on free atoms' orbitals, made orthogonal by Löwdin's method, and our own script averages over energy, so counts and shares are approximate.", "A shell's centre is the mean energy of the middle 80% of its filled states, over all its element's atoms, and its marks are the means around their 10% and 90% points. Its count includes its share of the bonds, so a formally empty shell has one too.", "In our tests against measurement (in arXiv:1505.05245 and arXiv:2007.11150), r²SCAN put the d states of Zn and Cd 1.6 to 3.2 eV too high.", "Energies are from the Fermi level, and states are counted down to −12 eV, or −17 for Sc 3d and Zn 3d. A shell may have gaps between its marks, so its centre is a mean and needn't be a level. Weight in a distant band can pull a mark far out, and the centre too.", "Densities of states are of both spins, and are converged to about 5%, except beside narrow peaks and in dips. Those at the Fermi level are averaged over about 0.1 eV, so beside a steep edge they take in its tail.", "The rest of the states lies in shells that aren't named, such as most elements' outer s, or in no orbital, as between the atoms. Most metals' empty p shells aren't projected on, so their neighbours' counts and shares take in part of that weight.", "The d shell of Sc is wide enough to take in part of the neighbours' states, so its weight in the filled states and at the Fermi level can be too high."], "values": {"filled_shells": {"Sc 3d": {"electrons_per_atom": 1.9, "centre_eV": -2.68, "lower_mark_eV": -5.6, "upper_mark_eV": -0.3}, "Pd 4d": {"electrons_per_atom": 9.4, "centre_eV": -3.63, "lower_mark_eV": -5.0, "upper_mark_eV": -2.4}, "Zn 3d": {"electrons_per_atom": 10.0, "centre_eV": -7.5, "lower_mark_eV": -7.6, "upper_mark_eV": -7.1}}, "states_at_the_fermi_level_per_eV_per_atom": 0.37, "mean_states_per_eV_per_atom_in_ranges_from_the_fermi_level": {"−1.5 to 0 eV": 0.32, "−0.3 to 0 eV": 0.34, "0 to 0.3 eV": 0.53, "0 to 1.5 eV": 0.55}, "shares_at_the_fermi_level_percent": {"Sc 3d": 48, "Pd 4d": 13, "the rest": 39}, "states_at_the_fermi_level_per_eV_per_atom_of_its_element": {"Sc 3d": 0.71, "Pd 4d": 0.095, "Zn 3d": 0.007}}, "structure": {"cell": {"a": 4.116, "c": 7.365}, "sites": [["Sc", "2a", 0, 0, 0], ["Pd", "4d", 0, 0.5, 0.25], ["Zn", "2b", 0, 0, 0.5]], "relaxed_in": "r²SCAN", "starting_structure": "a calculated one from the Open Quantum Materials Database"}, "ground_state": {"method": "r²SCAN", "program": "our DFT code", "energy_above_hull_meV_per_atom": 0, "magnetic_order": "none"}, "notes_on_the_results": {"notes": ["Within 1.5 eV of the Fermi level the density of states, per eV and atom and averaged over about 0.1 eV, is highest (0.78) at +1.00 eV. It stays above half of that from +0.03 to +1.33 eV. Within 1.5 eV of the Fermi level it is lowest (0.29) at −0.90 eV."]}, "run_times": {"this_property": ["Our DFT code, r²SCAN single point with density of states (4 atoms, 10×10×10 k-mesh, 18×18×18 k-mesh for the density of states): 27 s on 4 vCPUs (AMD EPYC)."]}}